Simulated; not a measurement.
{"formula": "ScMgNiIr", "space_group": "F-43m", "property": "optical response and colour of a metal", "method": {"name": "r²SCAN", "program": "dft", "known_error": "In our tests on 21 metals, its reflectance near 633 nm missed the measured one by 4 percentage points in the median, but by 19 to 28 in copper, TiN and AuAl₂, and in an earlier test by 38 in VN."}, "notes": ["The spectrum is that of independent particles, without local fields or spin–orbit coupling. The free electrons' damping isn't calculated, but taken as 0.1 eV. The transitions between bands are smeared by 0.1 eV, and their lifetimes, which would smooth peaks and dips, are left out.", "A reflectance is a flat surface's at normal incidence, and the colour is that of its mirror reflection in daylight. They and ε are means over polarisations. The film is free-standing and has that mean ε, and the sunlight is AM1.5G. The sphere is far smaller than the wavelength, and a value for a range is a mean over photon energy. The dip is the lowest clear local minimum from 390 to 750 nm, and its place is only rough.", "These are the figures of the magnetic order that is given, and can change much with that order. The plasma energy and colour can be far off if the moments are false.", "The lowest plasmon is taken as the first energy at which ε₁ rises through zero with an ε₂ under 2, or under 5 if that zero is sharp. The strongest peak of energy loss can lie far higher. Over 8 eV ε₁ often grazes zero, so the plasmon can be many eV wide, and another zero could have counted. Its energy hasn't been tested against measurement."], "caution": "The crystal's structure or ground state is in some doubt; see the notes after the results.", "values": {"unscreened_plasma_energy_of_free_electrons_eV": 4.02, "lowest_plasmon_eV": 13.46, "interband_onset_eV": null, "reflectance_percent": {"450 nm": 38, "550 nm": 49, "633 nm": 64, "650 nm": 66}, "permittivity_at_633_nm": {"ε1": -8.3, "ε2": 11}, "dip_in_reflectance": {"wavelength_nm": 430, "reflectance_percent": 35}, "interband_ε2": {"0.5 eV": 170, "0.75 eV": 65, "1 eV": 45, "1.25 eV": 30, "1.5 eV": 18, "2 eV": 10, "3 eV": 8.6, "5 eV": 11}, "plasmonic_quality_−ε1/ε2_at_633_nm": 0.77, "colour_CIELAB": {"L*": 77, "a*": 6, "b*": 14, "C*": 15}, "sunlight_absorbed_by_an_opaque_piece_percent": 36, "daylight_through_a_10_nm_film_percent": 40, "absorption_of_a_small_sphere_in_water_um2_per_um3": {"400 to 700 nm": 24, "700 to 1350 nm": 4.3}, "mean_interband_ε2_from_800_to_2500_nm": 54}, "structure": {"cell": {"a": 6.249}, "sites": [["Sc", "4a", 0, 0, 0], ["Mg", "4b", 0.5, 0.5, 0.5], ["Ni", "4c", 0.25, 0.25, 0.25], ["Ir", "4d", 0.75, 0.75, 0.75]], "relaxed_in": "r²SCAN", "starting_structure": "a calculated one from the Alexandria database"}, "ground_state": {"method": "r²SCAN", "program": "dft", "energy_above_hull_meV_per_atom": 67, "magnetic_order": "ferromagnetic", "kind_of_order_is_decided_in_this_method": false}, "notes_on_the_results": {"notes": ["The mean ε₁ first rises through zero at 0.30 eV, but with an ε₂ of 189 that is too damped to count as a plasmon. The lowest zero that is sharp, or has little loss, is the plasmon at 13.46 eV.", "Up to 8 eV, the mean ε₂ of the transitions between bands has local peaks of 195 at 0.4 eV and 13 at 4.5 eV. It is already over 1 at 0.3 eV, the lowest energy that is looked at, so no onset is given. A clear window, in which it stays under 1 just above the plasmon, is looked for only where the plasmon lies under 5 eV.", "Between 0.5 and 5 eV, a small sphere of it in water absorbs with its most prominent peak at 2.69 eV, where its cross-section for each volume is 32 μm² per μm³ and ε is −0.84 + 8.0i. By 5 eV that cross-section has risen further, to 50. The sphere's plasmon needs ε₁ near −3.5 and a small ε₂.", "The remaining notes are on the crystal's structure and ground state.", "The magnetic order is undecided, since the lowest states are too close to rank with confidence. DFT often gives a metal weak moments that the real one lacks, so this one's may not be real."]}, "run_times": {"this_property": ["r²SCAN single point with independent-particle optics (4 atoms, 3,456 k-points, 64 bands, k·p interpolation between the k-points, spin-polarised): 2.6 min on 4 vCPUs (Intel Xeon)."]}}